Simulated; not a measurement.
{"formula": "CrPSeS3", "space_group": "C2/m", "property": "refractive index and optical absorption", "method": {"name": "r²SCAN+rVV10 by independent particles, moved to HSE06's gap, without excitons, local fields, phonons or spin–orbit coupling", "program": "dft", "known_error": "We have no test on magnets, and in our tests on 54 other crystals with direct gaps over 1.2 eV, it missed the refractive index measured below the gap by 3% on average."}, "notes": ["In a magnet one shift for all transitions is crude, and those within an ion's own shell, which colour many such crystals, are missing. Local fields would lower the index and the absorption most for light polarised perpendicular to its layers. In our tests on four layered semiconductors, that index less the one within the layers was 0.2 to 0.6 too high, so a large birefringence may be half the real one, and a small one many times too small or of the wrong sign.", "HSE06 can open a false gap in a magnetic chalcogenide, pnictide or intermetallic compound of V, Cr, Fe, Co or Ni that is really a metal, or make a real gap far too wide: in one of our tests three times the measured one.", "The onsets share the error of HSE06's gap. In our tests on 44 magnetic insulators of 3d metals, HSE06 missed the measured gap, mostly an edge of absorption, by 0.7 eV on average, and was usually too wide.", "The remaining notes are on the crystal's structure and ground state.", "Without a U, the gap in r²SCAN+rVV10 of a compound with moments on an open d shell can be several times too narrow.", "r²SCAN+rVV10 can choose the wrong magnetic order, or give one to a crystal that really has none."], "caution": "The crystal's structure or ground state is in some doubt; see the notes after the results.", "structure": {"cell": {"a": 11.005, "b": 7.405, "c": 6.162, "beta": 92.78}, "sites": [["Cr", "4g", 0, 0.2493, 0], ["P", "4i", 0.2059, 0, 0.8392], ["Se", "4i", 0.1304, 0, 0.1711], ["S", "4i", 0.394, 0, 0.8056], ["S", "8j", 0.135, 0.2298, 0.7072]], "relaxed_in": "r²SCAN+rVV10", "starting_structure": "a calculated one from the Open Quantum Materials Database"}, "values": {"refractive_index_at_long_wavelengths": 2.68, "electronic_permittivity": 7.19, "refractive_index_at_589_nm": 2.98, "refractive_index_at_589_nm_by_polarisation": {"perpendicular to the ab plane": 2.62, "along b": 3.12, "along a": 3.16}, "birefringence_at_long_wavelengths": 0.378, "birefringence_at_589_nm": 0.549, "abbe_number": null, "onset_of_direct_absorption_at_1_per_μm_eV": 2.62, "onset_above_band_gap_eV": 0.46, "onset_of_direct_absorption_at_10_per_μm_eV": 2.68, "direct_absorption_at_589_nm_per_μm": 0, "efficiency_of_an_ideal_solar_cell_0.5_μm_thick_by_direct_absorption_percent": 10.6}, "ground_state": {"method": "r²SCAN+rVV10", "program": "dft", "energy_above_hull_meV_per_atom": 3, "magnetic_order": "antiferromagnetic", "kind_of_order_is_decided_in_this_method": false}, "notes_on_the_results": {"notes": ["Every transition is moved up by 0.84 eV, which makes the least direct gap 2.16 eV, as in HSE06. That is also its band gap.", "The transition across r²SCAN+rVV10's least direct gap is forbidden or nearly so: its Kane energy 2|p|²/m is under 0.01 eV. The first transition at that point whose mean Kane energy is 1 eV or more lies 1.63 eV higher.", "Direct absorption that is under 1 per μm, but can still matter in a thick piece, begins at the least direct gap of 2.16 eV.", "Some polarisation reaches 1 per μm at 2.57 eV, and at 2.68 eV all of them do, a spread of 0.12 eV. The first polarisation lies along b and the last at 15° from c, 90° apart.", "Up to 9 eV, the mean ε₂, smoothed by 0.1 eV, has peaks of 6.2 at 3.3 eV and 8.1 at 5.3 eV.", "The mean index rises by 0.4484 from 656 to 486 nm, for an Abbe number of 4.4, which doesn't count, since the crystal absorbs at or near those wavelengths.", "Sunlight (AM1.5G) offers 11.4 mA/cm² above the band gap of 2.16 eV, of which a film 500 nm thick on a mirror, with no reflection at its front, absorbs 6.3. With only the radiative loss of a perfect absorber with that gap, a film's efficiency would be 10.6%.", "The remaining notes are on the crystal's structure and ground state.", "The magnetic order is undecided, since the lowest states are too close to rank with confidence."]}, "run_times": {"this_property": ["HSE06 single point with band energies (24 atoms, 18 k-points, bands at 7 k-points, spin-polarised): 53 s on 16 vCPUs (AMD EPYC).", "r²SCAN+rVV10 single point with independent-particle optics (24 atoms, 98 k-points, 222 bands, k·p interpolation between the k-points, spin-polarised): 2.0 min on 16 vCPUs (AMD EPYC).", "r²SCAN+rVV10 single point with independent-particle optics (24 atoms, 98 k-points, 1 k-point for the optics, 54 empty bands, spin-polarised): 51 s on 16 vCPUs (AMD EPYC).", "Together these used 60 vCPU-minutes."]}}